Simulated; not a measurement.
{"formula": "Sr2Ag4Ga3Sn", "space_group": "P-4m2", "property": "Bader charges", "method": {"name": "r²SCAN, with Bader's analysis of the density", "program": "our DFT code", "known_error": "In our tests on over 100 crystals, our DFT code's and VASP's mean charges of an element differed by 0.01 e in the median, and by about 0.3 e at most, in perchlorates, where our DFT code's match a calculation with all the electrons."}, "notes": ["Sites are numbered by element in the order of the structure's list, and are given only where an element's atoms differ by 0.05 e or more.", "A Bader charge is not an oxidation state: in a salt it's usually smaller, and in an alloy it also counts how the atoms share the space.", "Our own script averages the atoms' charges, and gives any maximum of the density on a bond between two like atoms of a non-metal or metalloid to those atoms.", "Electrons between the atoms, as in an electride, count as an atom's unless the density has a maximum there.", "The values leave out spin–orbit coupling."], "values": {"mean_charges_e": {"Sr": 1.42, "Ag": -0.62, "Ga": -0.08, "Sn": -0.11}, "charges_of_unlike_sites_e": {"Ag1": -0.56, "Ag2": -0.56, "Ag3": -0.69}, "mean_basin_volumes_Å3": {"Sr": 19.9, "Ag": 24.4, "Ga": 20.9, "Sn": 26.8}}, "structure": {"cell": {"a": 4.544, "c": 10.991}, "sites": [["Sr", "2g", 0, 0.5, 0.2436], ["Ag", "1a", 0, 0, 0], ["Ag", "1b", 0.5, 0.5, 0], ["Ag", "2g", 0, 0.5, 0.6458], ["Ga", "1c", 0.5, 0.5, 0.5], ["Ga", "2g", 0, 0.5, 0.8808], ["Sn", "1d", 0, 0, 0.5]], "relaxed_in": "r²SCAN", "starting_structure": "a calculated one from the Alexandria database"}, "ground_state": {"method": "r²SCAN", "program": "our DFT code", "energy_above_hull_meV_per_atom": 68, "magnetic_order": "none"}, "run_times": {"this_property": ["Our DFT code, r²SCAN single point with Bader charges (10 atoms, 384 k-points): 40 s on 4 vCPUs (AMD EPYC)."]}}